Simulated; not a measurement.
{"formula": "Sr2La2Cu3FeO10", "space_group": "Pbam", "property": "Bader charges", "method": {"name": "r²SCAN+U (U = 3 eV on Cu and 2.5 eV on Fe), with Bader's analysis of the density", "program": "our DFT code", "known_error": "In our tests on over 100 crystals, our DFT code's and VASP's mean charges of an element differed by 0.01 e in the median, and by about 0.3 e at most, in perchlorates, where our DFT code's match a calculation with all the electrons."}, "notes": ["Sites are numbered by element in the order of the structure's list, and are given only where an element's atoms differ by 0.05 e or more.", "A Bader charge is not an oxidation state: in a salt it's usually smaller, and in an alloy it also counts how the atoms share the space.", "Our own script averages the atoms' charges, and gives any maximum of the density on a bond between two like atoms of a non-metal or metalloid to those atoms.", "Electrons between the atoms, as in an electride, count as an atom's unless the density has a maximum there.", "The remaining notes are on the crystal's structure and ground state.", "r²SCAN+U can choose the wrong magnetic order, or give one to a crystal that really has none."], "caution": "The crystal's structure or ground state is in some doubt; see the notes after the results.", "values": {"mean_charges_e": {"Sr": 1.61, "La": 2.15, "Cu": 1.07, "Fe": 1.89, "O": -1.26}, "charges_of_unlike_sites_e": {"Cu1": 1.02, "Cu2": 1.1, "O1": -1.18, "O2": -1.34, "O3": -1.24, "O4": -1.28, "O5": -1.25, "O6": -1.27}, "mean_basin_volumes_Å3": {"Sr": 15.7, "La": 17.4, "Cu": 10.5, "Fe": 6.9, "O": 12.1}}, "structure": {"cell": {"a": 10.768, "b": 10.767, "c": 3.897}, "sites": [["Sr", "4g", 0.0252, 0.2537, 0], ["La", "4g", 0.2421, 0.5296, 0], ["Cu", "2b", 0, 0, 0.5], ["Cu", "4h", 0.2239, 0.7776, 0.5], ["Fe", "2d", 0, 0.5, 0.5], ["O", "2a", 0, 0, 0], ["O", "2c", 0, 0.5, 0], ["O", "4g", 0.2226, 0.7816, 0], ["O", "4h", 0.1026, 0.6523, 0.5], ["O", "4h", 0.1284, 0.1136, 0.5], ["O", "4h", 0.1603, 0.4076, 0.5]], "relaxed_in": "r²SCAN+U (U = 3 eV on Cu and 2.5 eV on Fe)", "starting_structure": "a calculated one from the Materials Project"}, "ground_state": {"method": "r²SCAN+U", "program": "our DFT code", "energy_above_hull_meV_per_atom": 5, "magnetic_order": "antiferromagnetic"}, "notes_on_the_results": {"notes": ["The remaining notes are on the crystal's structure and ground state.", "The crystal comes out as a metal with its U, which suits insulators: a U favours moments, and an order of charges or orbitals that would open a gap can be missed."]}, "run_times": {"this_property": ["Our DFT code, r²SCAN+U single point with Bader charges (72 atoms, 120 k-points, spin-polarised): 3.9 min on 32 vCPUs (AMD EPYC)."]}}